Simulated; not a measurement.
{"formula": "MgFeSi2O6", "space_group": "C2/c", "property": "electronic permittivity and Born charges", "method": {"name": "HSE06 perturbation theory, with the ions held, on the structure from r²SCAN+U (U = 2.5 eV on Fe), in its magnetic order", "program": "dft", "known_error": "In our tests of HSE06 on 15 magnetic insulators, beside four in which it gave no value or didn't finish, the electronic permittivity was typically 6% from the measured one, and no crystal's mean error was much over 10%, except in two compounds of Eu, whose values were 20 and 51% too high."}, "notes": ["The indices and the reflectance, at normal incidence, hold well below the gap and above the vibrations, and the polarisability is by Clausius and Mossotti's relation. A single permittivity is a mean over directions, and the single index and the reflectance follow from the mean electronic permittivity. The principal indices are listed lowest first, and the birefringence is their spread.", "Tensors have x along a and y in the plane of a and b, and a Born tensor is that of the atom at its site's listed position, with a row for each direction of the field. An element's sites are numbered in the structure's order.", "The structure's stability wasn't tested in HSE06.", "The remaining notes are on the crystal's structure and ground state.", "In our tests on oxides, the gap in r²SCAN with a U missed measured ones by 0.5 eV on average, and was about as often too wide as too narrow.", "r²SCAN+U can choose the wrong magnetic order, or give one to a crystal that really has none."], "caution": "The crystal's structure or ground state is in some doubt; see the notes after the results.", "structure": {"cell": {"a": 10.073, "b": 8.881, "c": 5.358, "beta": 112.02}, "sites": [["Mg", "4e", 0, 0.2614, 0.25], ["Fe", "4e", 0, 0.9031, 0.25], ["Si", "8f", 0.2063, 0.4117, 0.6959], ["O", "8f", 0.1184, 0.2582, 0.6494], ["O", "8f", 0.121, 0.096, 0.1765], ["O", "8f", 0.1523, 0.5288, 0.8779]], "relaxed_in": "r²SCAN+U (U = 2.5 eV on Fe)", "starting_structure": "a calculated one from the Materials Project"}, "values": {"electronic_permittivity": 2.85, "refractive_index": 1.69, "principal_refractive_indices": [1.683, 1.691, 1.694], "birefringence": 0.011, "reflectance_below_the_gap": 0.066, "electronic_polarisability_Å3_per_formula_unit": 10.1, "electronic_permittivity_tensor": [[2.86, 0, 0.01], [0, 2.83, 0], [0.01, 0, 2.87]], "born_charges_e": [{"site": "Mg", "mean": 2.09, "tensor": [[2.02, 0, 0.11], [0, 2.17, 0], [0.14, 0, 2.08]]}, {"site": "Fe", "mean": 2.3, "tensor": [[2.28, 0, -0.12], [0, 2.41, 0], [-0.11, 0, 2.21]]}, {"site": "Si", "mean": 3.28, "tensor": [[3.31, 0.25, -0.03], [0.16, 3.12, 0.21], [-0.01, 0.35, 3.4]]}, {"site": "O1", "mean": -1.8, "tensor": [[-1.8, -0.71, 0.02], [-0.66, -2.1, -0.12], [-0.03, -0.11, -1.48]]}, {"site": "O2", "mean": -1.83, "tensor": [[-2.13, -0.09, -0.3], [-0.06, -1.57, 0.02], [-0.27, 0.01, -1.8]]}, {"site": "O3", "mean": -1.85, "tensor": [[-1.53, 0.49, 0.31], [0.42, -1.75, -0.62], [0.28, -0.62, -2.27]]}]}, "measured": ["Measured on FeMgSi2O6 (phase not stated): refractive index 1.737 (at 589 nm, greatest principal value).", "Measured on FeMgSi2O6 (phase not stated): refractive index 1.7089 (at 589 nm, middle principal value).", "Measured on MgFeSi2O6 (phase not stated): refractive index 1.7117 (at 589 nm, least principal value)."], "ground_state": {"method": "r²SCAN+U", "program": "dft", "energy_above_hull_meV_per_atom": 32, "magnetic_order": "antiferromagnetic"}, "notes_on_the_results": {"notes": ["The remaining notes are on the crystal's structure and ground state.", "The crystal's relaxation moved far from the starting structure.", "The crystal lies 32 meV per atom above another structure of this formula, one from the Materials Project in space group Pbca."]}, "run_times": {"this_property": ["HSE06 single point (40 atoms, 12 k-points, spin-polarised): 8.9 min on 16 vCPUs (Intel Xeon).", "HSE06 DFPT permittivity and Born charges with their ground state (40 atoms, 12 k-points, further k-points of its own for the field's response, spin-polarised): 8.0 min on 32 vCPUs (Intel Xeon).", "Together these used 6.6 vCPU-hours."]}}